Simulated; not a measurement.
{"formula": "LaMnCoGe2", "space_group": "I-4m2", "property": "electric field gradients and quadrupole couplings", "method": {"name": "r²SCAN", "program": "dft", "known_error": "In our tests on 74 crystals, none a known magnet or with a U, 83 quadrupole couplings lay typically 10% from the measured ones, but small ones can be far off, and in four salts with nearly degenerate d orbitals Fe's Mössbauer splittings were mostly 1.6 to 3 times too large."}, "notes": ["The gradients are for atoms at rest. Vzz is the tensor's principal value of largest size. A coupling is the size of eQVzz/h, for the isotope's tabulated quadrupole moment Q (Stone, IAEA, INDC(NDS)-0833, 2021).", "The gradients are those of the magnetic state, whose order, uneven filling of the orbitals or slight distortion can give a site a gradient or an asymmetry that the structure's symmetry forbids. Where it makes a site's atoms differ, the largest is given. An NQR line leaves out the hyperfine field of that order, which would split it.", "The remaining notes are on the crystal's structure and ground state.", "r²SCAN puts the magnetic metals Cr, Fe and Co too low in energy beside many of their compounds, so one that has been made can seem unstable, most of all where that element is among its competing phases.", "r²SCAN can give a metal moments that are too large, or that the real one lacks, and can choose the wrong order."], "caution": "Some of these results are doubtful; see the notes after them.", "structure": {"cell": {"a": 4.168, "c": 10.612}, "sites": [["La", "2a", 0, 0, 0], ["Mn", "2c", 0, 0.5, 0.25], ["Co", "2d", 0, 0.5, 0.75], ["Ge", "4e", 0, 0, 0.3745]], "relaxed_in": "r²SCAN", "starting_structure": "a calculated one from the Open Quantum Materials Database"}, "values": {"sites": {"La": {"Vzz_1e21_V_per_m2": -1.43, "asymmetry": 0.0, "isotope": "139La", "quadrupole_coupling_size_MHz": 7.12, "highest_NQR_line_MHz": 1.53}, "Mn": {"Vzz_1e21_V_per_m2": -0.7, "asymmetry": 0.0, "isotope": "55Mn", "quadrupole_coupling_size_MHz": 5.57, "highest_NQR_line_MHz": 1.67}, "Co": {"Vzz_1e21_V_per_m2": -3.69, "asymmetry": 0.0, "Vzz_axis": "along c", "isotope": "59Co", "quadrupole_coupling_size_MHz": 37.4, "highest_NQR_line_MHz": 8.02}, "Ge": {"Vzz_1e21_V_per_m2": 9.95, "asymmetry": 0.65, "isotope": "73Ge", "quadrupole_coupling_size_MHz": 47.2, "highest_NQR_line_MHz": 7.58}}}, "ground_state": {"method": "r²SCAN", "program": "dft", "energy_above_hull_meV_per_atom": 15, "magnetic_order": "antiferromagnetic"}, "notes_on_the_results": {"notes": ["By Löwdin's projections, Co's d orbitals hold 7.82 electrons, and dxy + dx²−y² − (dxz + dyz)/2 − dz² is −0.15, with z along the axis of Vzz. These counts move charge from anions to cations, so they compare only between sites with like neighbours, and to about 0.03 electron. A positive imbalance makes Vzz more positive, but uneven p orbitals, which aren't counted, often outweigh it.", "At La, Mn and Ge, a coarser mesh of k-points may change the gradient by up to a quarter, or by 0.04 × 10²¹ V/m² where it is small."]}, "run_times": {"this_property": ["r²SCAN single point with electric field gradients, 2 runs (10 atoms, spin-polarised): 36 s (968 k-points) and 65 s (2,250 k-points) on 16 vCPUs (AMD EPYC).", "r²SCAN single point (10 atoms, 486 k-points, spin-polarised): 26 s on 16 vCPUs (AMD EPYC).", "Together these used 34 vCPU-minutes."]}}